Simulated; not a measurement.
{"formula": "NaPuVCl6", "space_group": "P-31c", "property": "refractive index and optical absorption", "method": {"name": "r²SCAN+U+rVV10 by independent particles, moved to HSE06's gap, without excitons, local fields, phonons or spin–orbit coupling", "program": "dft", "known_error": "We have no test on magnets, and in our tests on 54 other crystals with direct gaps over 1.2 eV, it missed the refractive index measured below the gap by 3% on average."}, "notes": ["Spin–orbit coupling, which is left out, splits a partly filled f shell, and may change the gap and this spectrum markedly.", "The onsets share the error of HSE06's gap. We have no test on such magnets, and in our tests on four magnetic dioxides of actinides HSE06 missed the measured gap by 0.3 eV on average.", "The remaining notes are on the crystal's structure and ground state.", "A partly filled 5f shell has several states in r²SCAN, and a calculation can end in one that is up to 0.1 eV per atom above the lowest, with another gap and another ranking of the magnetic orders.", "r²SCAN puts the filled 5f levels of plutonium too high and the empty ones too low, so the real gap may be much wider than r²SCAN's, as it was by 1.5 to 2 eV in our tests of three dioxides.", "With spin–orbit coupling a gap in r²SCAN+U+rVV10 is usually too narrow, so it needn't be nearer the real one than the gap without.", "r²SCAN+U+rVV10 can choose the wrong magnetic order, or give one to a crystal that really has none."], "caution": "Some of these results are doubtful; see the notes after them.", "values": {"refractive_index_at_long_wavelengths": 1.77, "electronic_permittivity": 3.12, "refractive_index_at_589_nm": 1.8, "refractive_index_at_589_nm_by_polarisation": {"across c": 1.83, "along c": 1.75}, "birefringence_at_long_wavelengths": 0.066, "birefringence_at_589_nm": 0.086, "abbe_number": 22, "onset_of_direct_absorption_at_1_per_μm_eV": 2.88, "onset_above_band_gap_eV": 0.12, "onset_of_direct_absorption_at_10_per_μm_eV": 5.22, "direct_absorption_at_589_nm_per_μm": 0, "efficiency_of_an_ideal_solar_cell_0.5_μm_thick_by_direct_absorption_percent": 4.6}, "structure": {"cell": {"a": 6.651, "c": 11.989}, "sites": [["Na", "2b", 0, 0, 0], ["Pu", "2c", "1/3", "2/3", 0.25], ["V", "2d", "2/3", "1/3", 0.25], ["Cl", "12i", 0.0266, 0.3618, 0.6289]], "relaxed_in": "r²SCAN+U+rVV10 (U = 1 eV on V)", "starting_structure": "a calculated one from the Alexandria database"}, "ground_state": {"method": "r²SCAN+U+rVV10", "program": "dft", "energy_above_hull_meV_per_atom": 38, "magnetic_order": "ferrimagnetic", "kind_of_order_is_decided_in_this_method": false}, "notes_on_the_results": {"notes": ["Every transition is moved up by 1.67 eV, which makes the least direct gap 2.79 eV, as in HSE06. The band gap in HSE06 is 2.76 eV, and without a phonon or the flip of a spin nothing is absorbed between the two.", "The transition across r²SCAN+U+rVV10's least direct gap, at L, is forbidden or nearly so: its Kane energy 2|p|²/m is under 0.01 eV. No transition at that point up to 3.0 eV higher has a mean Kane energy of 1 eV.", "Some polarisation reaches 1 per μm at 2.87 eV, but from 3.65 to 4.57 eV none does, and only at 4.84 eV do they all. By axis, it is first reached at 2.87 eV across c and 4.69 eV along c. In between, the strongest absorption falls back to 0.00 per μm, at 3.98 eV.", "Up to 10 eV, the mean ε₂, smoothed by 0.1 eV, has peaks of 0.35 at 3.1 eV, 1.4 at 5.6 eV and 4.0 at 9.2 eV.", "Sunlight (AM1.5G) offers 3.5 mA/cm² above the band gap of 2.76 eV, of which a film 500 nm thick on a mirror, with no reflection at its front, absorbs 2.0. With only the radiative loss of a perfect absorber with that gap, a film's efficiency would be 4.6%. That is as uncertain as the absorption near the edge.", "The shift exceeds the gap that it corrects, so the strength of the absorption near the edge is uncertain. Where that absorption is strong, the index is uncertain too, even at long wavelengths. In a magnet one shift for all transitions is crude, and those within an ion's own shell, which colour many such crystals, are missing. Its magnetic order, with its orbitals, has less symmetry than the given structure, and so adds to any difference between polarisations. Domains, or warmth, would average that part out. With Pu, spin–orbit coupling could lower the edge by anything from almost nothing to about 1.2 eV, and no value from this spectrum is corrected for that. If p, d or f levels of Pu form a band edge, spin–orbit coupling mixes them, which can brighten a weak or forbidden transition, though not one that parity forbids, and can shrink the spread between polarisations. r²SCAN+U+rVV10 misplaces the f levels of Pu, so the transitions from or to them are unreliable.", "The order of its spins splits polarisations that the given structure makes alike, so the spread of the onsets is unsure, and the birefringence may owe something to that order.", "A weaker band lies below the main absorption, and the onset at 1 per μm may be either's.", "The remaining notes are on the crystal's structure and ground state.", "The ground state's moments on plutonium are the spins alone, without the orbital moments that spin–orbit coupling brings. The real moments on plutonium, and their order, may be quite different, or they may vanish.", "A distortion to a lower symmetry strains the crystal by up to 0.4% and shifts atoms by up to 0.01 Å, which is averaged out in the structure that is given."]}, "run_times": {"this_property": ["HSE06 single point with band energies, 2 runs (18 atoms, 18 k-points, bands at 6 k-points, spin-polarised): 20 to 32 min each on 16 vCPUs (Intel Xeon).", "PBEsol+U single point, 2 runs (18 atoms, 12 k-points, spin-polarised): 69 s to 3.8 min each on 4 vCPUs (Intel Xeon).", "PBEsol+U search for the lowest filling of the orbitals (18 atoms, 12 k-points, spin-polarised, light settings): 7.4 min on 4 vCPUs (Intel Xeon).", "r²SCAN+U+rVV10 single point with independent-particle optics, 2 runs (18 atoms, 108 k-points, spin-polarised): 19 min (1 k-point for the optics, 62 empty bands) and 75 min (118 empty bands, k·p interpolation between the k-points) on 16 vCPUs (Intel Xeon).", "Together these used 40 vCPU-hours."]}}